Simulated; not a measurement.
{"formula": "ThHTeBr", "space_group": "R3m", "property": "spin–orbit splittings at the band edges", "method": {"name": "r²SCAN with spin–orbit coupling", "program": "dft", "known_error": "In our tests on 11 semiconductors with no atom heavier than tellurium, r²SCAN's split-off energies were typically 5% under the measured ones (in Carrier and Wei, arXiv:cond-mat/0403409), while its gaps are usually too narrow, and its spin splittings have had only one test against measurement (Sakano et al., arXiv:1205.3005)."}, "notes": ["The bands, and so the gap, were made self-consistent with spin–orbit coupling, with no atom moved.", "Coordinates of k are in the reciprocal axes of the conventional cell.", "The remaining notes are on the crystal's structure and ground state.", "The gap in r²SCAN+rVV10 is typically 20 to 30% too narrow, by our tests.", "With spin–orbit coupling a gap in r²SCAN+rVV10 is usually too narrow, so it needn't be nearer the real one than the gap without."], "structure": {"cell": {"a": 4.112, "c": 21.594}, "sites": [["Th", "3a", 0, 0, 0], ["H", "3a", 0, 0, 0.3292], ["Te", "3a", 0, 0, 0.7598], ["Br", "3a", 0, 0, 0.5755]], "relaxed_in": "r²SCAN+rVV10", "starting_structure": "a calculated one from the Alexandria database"}, "values": {"r²SCAN_gap_without_the_coupling_eV": 2.22, "r²SCAN_gap_with_the_coupling_eV": 2.01, "valence_top_at": "near k = (0.08, 0.08, 0.02)", "conduction_bottom_at": "near k = (0.32, 0.36, 0.5)", "valence_spin_splitting_meV": 270, "conduction_spin_splitting_meV": 32}, "ground_state": {"method": "r²SCAN+rVV10", "program": "dft", "energy_above_hull_meV_per_atom": 0, "magnetic_order": "none"}, "notes_on_the_results": {"notes": ["Without the coupling, neither edge is a threefold level that lies clear of the other bands, so no split-off energy is given.", "Spins at the valence edge: the band's two branches lie 266 meV apart. The edge is a valley away from the k-points at which time reversal makes them meet, so it has no linear coefficient.", "Spins at the conduction edge: the band's two branches lie 32 meV apart. The edge is a valley away from the k-points at which time reversal makes them meet, so it has no linear coefficient. Of such points the band comes nearest to the edge at the zone-boundary point k = (0, 0, 1.5), 30 meV higher, near which its branches part by 2αk, with α of 0.11 eV Å across [0 0 1] and next to nothing along it."]}, "run_times": {"this_property": ["r²SCAN single point, 2 runs (4 atoms): 3 s (108 k-points) and 9 s (392 k-points) on 4 vCPUs (AMD EPYC).", "r²SCAN single point with band energies, 4 runs (4 atoms, 108 k-points): from 4 s (bands at 15 k-points) to 8 s (bands at 55 k-points) on 4 vCPUs (AMD EPYC), summing to 24 s.", "r²SCAN+SOC single point with band energies (4 atoms, 108 k-points, with a search for the band edges over many further k-points): 16 s on 16 vCPUs (AMD EPYC).", "Together these used 6.7 vCPU-minutes."]}}